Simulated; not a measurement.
{"formula": "Sr2V2O7", "space_group": "P-1", "property": "Seebeck coefficient against doping and temperature", "of": {"carriers": "holes"}, "method": {"name": "Boltzmann equation at a constant relaxation time, on HSE06's bands with spin–orbit coupling, as our own script fitted them to its levels and r²SCAN's", "program": "The DFT code and BoltzTraP2 26.3.1", "known_error": "In our only tests with gaps over 1 eV in r²SCAN, on three oxides and TiCoSb, whose gaps reach 2.2 eV, it fell short of all 14 measured coefficients, typically by a third. Our checks add no k-points between the lines that a note describes, so a value can occasionally be off by several times what they show, above all where many bands cross near an edge, as in a supercell."}, "notes": ["Each mass is that of one parabolic band with as many holes and the same conductivity or Seebeck coefficient.", "The values without an axis are for grains of all orientations side by side. In so low a symmetry the axes are the conductivity's principal ones, which are found anew at each doping and temperature.", "While one sign of carrier conducts, the coefficient depends on how the relaxation time changes with energy, and not on its length. The second set of values has scattering in proportion to the density of states, which in doped crystals missed measurements by more, nearly always falling short, and sometimes had the wrong sign.", "Doping only moves the Fermi level in the static crystal's bands, which is crude at 10²¹ per cm³. Phonon drag and polarons are left out, and whether the crystal can be so doped or so heated isn't calculated.", "The remaining notes are on the crystal's structure and ground state.", "In our tests on thirteen oxides of pentavalent V, the gap in r²SCAN was from 13% narrower than the measured one to 30% wider, and more often wider."], "caution": "Some of these results are doubtful; see the notes after them.", "values": {"net_doping_per_cm3": [1e+18, 1e+19, 1e+20, 1e+21], "seebeck_coefficient_microvolt_per_K": {"300 K": [752, 554, 357, 171], "600 K": [831, 632, 434, 239], "900 K": [862, 663, 465, 267]}, "seebeck_coefficient_with_scattering_by_density_of_states_microvolt_per_K": {"300 K": [745, 547, 351, 173], "600 K": [818, 620, 422, 225], "900 K": [848, 650, 451, 253]}, "seebeck_coefficient_by_axis_microvolt_per_K": {"best conducting": {"300 K": [739, 541, 343, 153], "600 K": [808, 610, 412, 219], "900 K": [868, 670, 472, 277]}, "second": {"300 K": [783, 585, 388, 205], "600 K": [852, 653, 455, 253], "900 K": [847, 648, 449, 247]}, "third": {"300 K": [735, 537, 339, 154], "600 K": [null, null, null, null], "900 K": [null, null, null, null]}}, "conductivity_over_relaxation_time_1e18_per_ohm_m_s": {"300 K": [0.00092, 0.0092, 0.09, 0.77], "600 K": [0.0007, 0.007, 0.069, 0.67], "900 K": [0.0006, 0.006, 0.06, 0.58]}, "conductivity_over_relaxation_time_by_axis_1e18_per_ohm_m_s": {"best conducting": {"300 K": [0.0015, 0.015, 0.15, 1.2], "600 K": [0.00098, 0.0098, 0.098, 0.9], "900 K": [0.00081, 0.0081, 0.081, 0.79]}, "second": {"300 K": [0.00087, 0.0087, 0.086, 0.8], "600 K": [0.00083, 0.0083, 0.083, 0.83], "900 K": [0.00073, 0.0073, 0.072, 0.69]}, "third": {"300 K": [0.00037, 0.0037, 0.036, 0.28], "600 K": [null, null, null, null], "900 K": [null, null, null, null]}}, "fermi_level_below_the_valence_band_top_eV": {"300 K": [-0.18, -0.12, -0.06, 0.01], "600 K": [-0.4, -0.28, -0.16, -0.04], "900 K": [-0.64, -0.46, -0.28, -0.1]}, "conductivity_mass_in_electron_masses": {"300 K": [30, 31, 31, 37], "600 K": [40, 40, 41, 42], "900 K": [47, 47, 47, 48]}, "seebeck_mass_in_electron_masses": {"300 K": [7.4, 7.4, 7.4, 7.4], "600 K": [6.8, 6.8, 6.8, 6.7], "900 K": [5.8, 5.8, 5.8, 5.6]}, "highest_power_factor_over_relaxation_time_1e10_W_per_m_K2_s": {"300 K": 2.2, "600 K": 3.8, "900 K": 4.1}, "doping_at_that_power_factor_per_cm3": {"300 K": 1e+21, "600 K": 1e+21, "900 K": 1e+21}, "seebeck_coefficient_at_that_power_factor_microvolt_per_K": {"300 K": 171, "600 K": 239, "900 K": 267}, "gap_of_these_bands_eV": 5.05}, "structure": {"cell": {"a": 7.052, "b": 7.1, "c": 12.979, "alpha": 99.2, "beta": 93.59, "gamma": 90.88}, "sites": [["Sr", "2i", 0.0751, 0.3421, 0.3444], ["Sr", "2i", 0.2472, 0.7336, 0.1535], ["Sr", "2i", 0.3291, 0.2859, 0.6389], ["Sr", "2i", 0.3656, 0.8738, 0.8621], ["V", "2i", 0.158, 0.8189, 0.4173], ["V", "2i", 0.165, 0.196, 0.0891], ["V", "2i", 0.2203, 0.3987, 0.8909], ["V", "2i", 0.4453, 0.8023, 0.6133], ["O", "2i", 0.0089, 0.3266, 0.5455], ["O", "2i", 0.0074, 0.8717, 0.8406], ["O", "2i", 0.0495, 0.971, 0.3506], ["O", "2i", 0.0731, 0.2827, 0.9723], ["O", "2i", 0.0742, 0.4341, 0.7887], ["O", "2i", 0.3003, 0.6748, 0.3406], ["O", "2i", 0.3013, 0.3629, 0.1652], ["O", "2i", 0.3026, 0.6586, 0.6706], ["O", "2i", 0.3043, 0.9363, 0.5305], ["O", "2i", 0.309, 0.0093, 0.0533], ["O", "2i", 0.3133, 0.6032, 0.9576], ["O", "2i", 0.3843, 0.3182, 0.4507], ["O", "2i", 0.3912, 0.2526, 0.8405], ["O", "2i", 0.4586, 0.0338, 0.29]], "relaxed_in": "r²SCAN", "starting_structure": "a calculated one from the Materials Project"}, "ground_state": {"method": "r²SCAN", "program": "dft", "energy_above_hull_meV_per_atom": 0, "magnetic_order": "none"}, "notes_on_the_results": {"notes": ["The holes are so heavy that they may hop rather than move in bands, which the calculation assumes.", "The bands are r²SCAN's, corrected by a fit to HSE06's own levels at 35 k-points. Near the edges the fit misses a point that is left out of it by about 2 meV, on average.", "The bands have a gap of 5.05 eV, against a gap of 3.83 eV in r²SCAN with spin–orbit coupling.", "The sums count the calculated bands' states within 1.2 eV of the band edges, with BoltzTraP2's limit on the Fermi function's argument (fd._FD_XMAX) set to 60. For the second set, our script finds the mean squared velocity at each energy in bins of 0.005 meV, on up to eight randomly shifted k-meshes.", "BoltzTraP2 interpolated the bands from 292 k-points that symmetry leaves distinct, and misses further points near the edges by about 2 meV. The crystal's lattice planes lie up to 12.8 Å apart, so each k-point near a band edge was put on a line of 16 across the zone, at right angles to those planes. As a check, the sums were repeated with lines of half as many, and with a Fourier series that is smoother from one line to the next, each time with other random shifts. That changes the given tables of Seebeck coefficients and conductivities by 5% or less, with a coefficient's size taken as at least 86 μV/K and at most 500. Any that it changes by over 5%, or doesn't give, is null, as is an axis's coefficient wherever its conductivity is. So is any mass or power factor that rests on one, or itself changes by over 10%, or whose best doping isn't settled.", "The highest power factor is sought among the dopings of 10¹⁷ to 10²¹ per cm³ that give the coefficient the carriers' own sign, and leave the Fermi level within 0.5 eV of the gap. At 300, 600 and 900 K it is still rising at one of those limits."]}, "run_times": {"this_property": ["r²SCAN+SOC single point with band energies, 3 runs (44 atoms, 18 k-points): from 42 s (bands at 5 k-points) to 2.0 min (bands at 40 k-points) on 16 vCPUs (AMD EPYC), summing to 4.5 min.", "Gaussian-process model of a hybrid's correction to the bands, 3 runs: 1 to 2 s each on 4 vCPUs (AMD EPYC), summing to 5 s.", "HSE06+SOC single point with band energies, 5 runs (44 atoms, 9 k-points, bands at 6 k-points, light settings): 9.6 to 11 min each on 8 vCPUs (AMD EPYC), summing to 51 min.", "r²SCAN+SOC single point with band energies, 7 runs (44 atoms, 18 k-points): from 2.1 min to 7.1 min (both of those: bands at 37 k-points) on 16 vCPUs (Intel Xeon), summing to 31 min.", "BoltzTraP2, band interpolation and Boltzmann transport, 3 runs (44 atoms, 44 bands): from 40 s (148 irreducible k-points) to 64 s (292 irreducible k-points) on 4 vCPUs (AMD EPYC), summing to 2.8 min.", "Together these used 16 vCPU-hours."]}}